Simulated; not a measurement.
{"formula": "Y4Mg3Ir", "space_group": "P4/mmm", "property": "relaxed structure and formation energy", "method": {"name": "r²SCAN", "program": "dft", "known_error": "On alloys and other crystals with few anions or none in our tests, it missed measured formation enthalpies by 0.05 eV per atom and volumes by 1.5% on average. Its competing phases and elements may have used any of our builds. Put on one zero, their energies agreed within 0.13 meV per atom in nine of ten, but about one magnetic run in fifty ended in another state."}, "notes": ["A learned potential took the relaxation's first steps, and DFT finished it. No distortion of lower symmetry was looked for, except any that an order of spins or orbitals brings, so the crystal may be unstable against one.", "The values with spin–orbit coupling rest on a further run, with no atom moved and the spins started along c. All the others leave it out.", "The hull is built from a list of measured and predicted phases of these elements, in the same method. Most of those were relaxed by a learned potential and then loosely by DFT, which in a few left the potential's cell as it was.", "In our tests the cohesive energies of 22 transition metals missed by 0.4 eV per atom on average, and a compound carries its elements' errors in proportion.", "The states at the Fermi level are averaged over about 0.1 eV.", "A label such as Y1 counts that element's sites, in the structure's order.", "The formation energy is relative to hcp Y (ferromagnetic in r²SCAN, unlike the real metal; the moments lower that metal by about 40 meV per Y atom), hcp Mg and fcc Ir.", "Our list of phases has no other structure of this formula, so none was compared."], "caution": "Some of these results are doubtful; see the notes after them.", "structure": {"cell": {"a": 3.595, "c": 15.799}, "sites": [["Y", "2g", 0, 0, 0.1312], ["Y", "2g", 0, 0, 0.3997], ["Mg", "1c", 0.5, 0.5, 0], ["Mg", "2h", 0.5, 0.5, 0.2618], ["Ir", "1d", 0.5, 0.5, 0.5]], "relaxed_in": "r²SCAN", "before_relaxation": {"source": "a calculated one from the Alexandria database", "space_group": "P4/mmm", "cell": {"a": 3.604, "c": 15.78}, "sites": [["Y", "2g", 0, 0, 0.1293], ["Y", "2g", 0, 0, 0.3992], ["Mg", "1c", 0.5, 0.5, 0], ["Mg", "2h", 0.5, 0.5, 0.2603], ["Ir", "1d", 0.5, 0.5, 0.5]]}}, "values": {"formation_energy_eV_per_atom": -0.306, "energy_above_hull_meV_per_atom": 54, "cohesive_energy_eV_per_atom": 3.9, "band_gap_eV": 0.0, "states_at_fermi_level_per_eV_per_atom": 0.8, "unenhanced_sommerfeld_coefficient_mJ_per_K2_per_mol_of_atoms": 1.9, "density_g_per_cm3": 5.05, "volume_Å3_per_atom": 25.53, "magnetic_order": "ferromagnetic", "kind_of_order_is_decided_in_this_method": true, "net_moment_μB_per_formula_unit": 0.52, "formation_energy_with_spin_orbit_eV_per_atom": -0.301, "band_gap_with_spin_orbit_eV": 0.0, "states_at_fermi_level_with_spin_orbit_per_eV_per_atom": 0.8, "dimensions_of_bonding": 3, "is_polar": false, "nearest_neighbours_Å": {"Y–Ir": 3.0, "Y–Mg": 3.27}, "neighbours": {"Y1": "8 Mg (4 at 3.27 and 4 at 3.28 Å) and 4 Y at 3.60 Å [cuboctahedron]", "Y2": "4 Ir at 3.00 Å, 5 Y (1 at 3.17 and 4 at 3.60 Å) and 4 Mg at 3.35 Å", "Mg1": "8 Y at 3.28 Å and 4 Mg at 3.60 Å [cuboctahedron]", "Mg2": "8 Y (4 at 3.27 and 4 at 3.35 Å) and 4 Mg at 3.60 Å", "Ir": "8 Y at 3.00 Å [cube]"}, "shortest_distances_of_other_pairs_Å": {"Ir–Ir": 3.6, "Mg–Ir": 3.76}, "lowest_mixture_of_other_formulas": [{"formula": "YMg2", "space_group": "P6_3/mmc", "share_of_atoms": 0.562, "formation_energy_eV_per_atom": -0.108, "structure_is_from": "the Materials Project"}, {"formula": "Y5Ir2", "space_group": "C2/c", "share_of_atoms": 0.438, "formation_energy_eV_per_atom": -0.685, "structure_is_from": "the Materials Project"}], "energy_above_that_mixture_meV_per_atom": 54}, "notes_on_the_results": {"notes": ["DFT often gives a metal weak moments that the real one lacks, so this one's may not be real."]}, "run_times": {"relaxation_and_ground_state": ["The learned potential PET-MAD, first guess at the structure, which DFT may not use (8 atoms): 17 s on 4 vCPUs (AMD EPYC).", "r²SCAN single point, 12 runs: from 8 s (8 atoms, 196 k-points, light settings) to 39 s (8 atoms, 484 k-points, spin-polarised) on 4 vCPUs (AMD EPYC), summing to 4.0 min.", "r²SCAN single point (16 atoms, 100 k-points, spin-polarised, light settings): 9 s on 16 vCPUs (AMD EPYC).", "r²SCAN relaxation (8 atoms, 256 k-points, spin-polarised, 6 steps): 21 s on 16 vCPUs (AMD EPYC).", "r²SCAN single point with band energies (8 atoms, 484 k-points, bands at 123 k-points, spin-polarised): 16 s on 16 vCPUs (AMD EPYC).", "r²SCAN single point with density of states (8 atoms, 98 k-points, 784-point k-mesh for the density of states, spin-polarised): 14 s on 16 vCPUs (AMD EPYC).", "r²SCAN+SOC single point with density of states (8 atoms, 98 k-points, 784-point k-mesh for the density of states): 24 s on 16 vCPUs (AMD EPYC).", "Together these used 40 vCPU-minutes."]}}